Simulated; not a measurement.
{"formula": "Ag3AuTe2", "space_group": "I4_132", "property": "lattice thermal conductivity", "of": {"temperature_K": 300}, "method": {"name": "the phonons' Boltzmann equation with three-phonon, four-phonon and isotope scattering, and wave-like tunnelling between branches, on forces from r²SCAN", "program": "The DFT code, phono3py 4.13 and FourPhonon 1.3, with our own scripts for the force constants", "known_error": "In our tests near 300 K, some in PBEsol, crystals that were too anharmonic for this method or had imaginary modes came out at 0.3 to 4 times the measured value."}, "notes": ["Wavevectors q are in the reciprocal axes of the conventional cell.", "The values leave out spin–orbit coupling.", "The remaining notes are on the crystal's structure and ground state.", "The ground state's band edges weren't searched for again with spin–orbit coupling, so its gap with that may be too wide. The ground state's two gaps alone don't show whether spin–orbit coupling has inverted the bands.", "r²SCAN puts Cu's and Ag's filled d levels too high, so such a compound's gap is typically 0.6 to 1.1 eV too narrow, and can close."], "caution": "Some of these results are doubtful; see the notes after them.", "structure": {"cell": {"a": 10.468}, "sites": [["Ag", "24f", 0.3569, 0, 0.25], ["Au", "8a", 0.125, 0.125, 0.125], ["Te", "16e", 0.2705, 0.2705, 0.2705]], "relaxed_in": "r²SCAN", "starting_structure": "a measured one from the Crystallography Open Database"}, "values": {"conductivity_W_per_m_K": null}, "ground_state": {"method": "r²SCAN", "program": "dft", "energy_above_hull_meV_per_atom": 1, "magnetic_order": "none"}, "notes_on_the_results": {"notes": ["The conductivity isn't settled, since in displacements as large as thermal motion's at 300 K the cubic forces are 32.1% of the harmonic ones, and we trust force constants of the lattice at rest only up to 30%. The fitted force constants give no imaginary phonon.", "Its phonons' widths are on average 32.2% of their frequencies, counting none as over 100%, where we trust this perturbation theory only up to 8%. The solution itself came to 0.25 W/(m K), as a mean over directions. That and the figures below may be far off, and count as no values. In our tests, crystals that were too anharmonic mostly came out at 0.4 to 0.9 times their measured conductivities, but CuI at 4 times. The force constants were fitted to the forces in 46 randomly displaced supercells, with Born charges found by perturbation theory with r²SCAN.", "The heat capacity is 1.71 MJ/(m³ K). In displacements as large as classical thermal motion's, the cubic forces are 32% of the harmonic ones. The strongest bonds set that figure, which says little of a loosely held atom. Over all the modes, most of which carry little heat, the phonons' widths are on average 32.2% of their frequencies. Four-phonon collisions make 38% of the scattering of those that carry the heat.", "Half of the heat is carried by phonons below 22 cm⁻¹, and nine tenths below 95, in a spectrum that reaches 183 and whose widest gap runs from 143 to 178. Half is carried by free paths of over 0.42 nm, in modes that hold 2.8% of the heat capacity. Half is carried by phonons that are faster than 0.73 km/s, and half by those that live longer than 0.72 ps. These medians follow whichever modes still carry the heat, so more scattering can raise them.", "By frequency, in steps of 20 cm⁻¹ from zero, the shares of the heat are 44, 23, 11, 7, 7 and 6%, with 2% above 120. By branch, counted from the lowest at each wavevector, the first 6 carry 17, 16, 13, 2, 5 and 3%, and the other 66 together 45%.", "These are the 8 modes with the largest shares of the heat on this mesh of 343 wavevectors, each with its number of equivalent wavevectors, its frequency, speed and lifetime, and their joint share: branch 1 at q = (1/7, 1/7, 0), ×12, 6 cm⁻¹, 0.95 km/s, 10 ps, 10.2%; branch 2 at q = (1/7, 1/7, 0), ×12, 7 cm⁻¹, 1.0 km/s, 4.7 ps, 5.6%; branch 3 at q = (1/7, 1/7, 0), ×12, 16 cm⁻¹, 2.3 km/s, 0.83 ps, 4.8%; branch 2 at q = (2/7, 1/7, 1/7), ×24, 12 cm⁻¹, 0.97 km/s, 2.7 ps, 4.3%; branch 1 at q = (2/7, 1/7, 1/7), ×24, 11 cm⁻¹, 0.90 km/s, 2.8 ps, 3.7%; branch 3 at q = (3/7, 2/7, 1/7), ×48, 17 cm⁻¹, 0.76 km/s, 1.4 ps, 2.4%; branch 5 at q = (2/7, 0, 0), ×6, 22 cm⁻¹, 1.9 km/s, 1.4 ps, 2.4%; branch 2 at q = (3/7, 2/7, 1/7), ×48, 16 cm⁻¹, 0.62 km/s, 1.5 ps, 1.6%. The modes nearest Γ also stand for the longer waves that the mesh misses, so their shares, and those of the lowest frequencies, depend on the mesh. The four-phonon rates are sampled at random, so the lifetime and share of a mode that is scattered mostly that way can be far off.", "It would be 15% higher without four-phonon scattering, the same with one isotope of each element, and the same by relaxation times. Tunnelling between modes gives 84% of it, or 0.21 W/(m K), which is left out of the shares of the heat above. In grains of 100 nm, whose walls scatter every phonon, it is 0.25 W/(m K), or 100% as much. That includes 0.21 W/(m K) of tunnelling, which was calculated again with the walls' scattering added to the modes' widths. Of the heat in those grains, tunnelling aside, half is carried below 23 cm⁻¹ and nine tenths below 95, and the lowest three branches carry 44%. Tunnelling isn't calculated again for the mean values without four-phonon scattering and with one isotope of each element, but is held at 0.21 W/(m K).", "By the fitted force constants, the lowest optical mode at Γ is 23 cm⁻¹, with 41% of its kinetic energy on Ag, 39% on Au and 20% on Te; and the lowest mode of the waves that double the cell, at H, is 12 cm⁻¹, with 53% of its kinetic energy on Ag, 30% on Au and 18% on Te. Under 40 cm⁻¹ the fit can be off by tens of cm⁻¹, and can hide a weak instability. A mode can be low because its atoms are heavy, so these shares needn't show which atom is held most loosely.", "At 300 K its phonons are strongly damped. Heat then also shifts their frequencies, which is left out, and can change the value by a third or more.", "A separate calculation of its harmonic spectrum, by frozen waves, found no imaginary mode at its own wavevectors.", "The remaining notes are on the crystal's structure and ground state.", "Learned potentials relaxed some other structures of this formula and put them higher, and DFT didn't calculate them, so one may still be lower."]}, "run_times": {"this_property": ["Drawing of randomly displaced supercells: 2 s on 4 vCPUs (AMD EPYC).", "r²SCAN single point, 50 runs: from 60 s (72 atoms, 32 k-points) to 3.1 min (120 atoms, 9 k-points) on 16 vCPUs, summing to 82 min.", "r²SCAN DFPT permittivity and Born charges with their ground state (24 atoms, 4×4×4 k-mesh, 7×7×7 k-mesh for the density and further k-points of its own for the field's response): 2.5 min on 16 vCPUs (AMD EPYC).", "phono3py and FourPhonon, phonon Boltzmann transport with three-phonon scattering and randomly sampled four-phonon processes, after a fit of force constants to given forces (24 atoms, 343 three-phonon q-points): 2.3 min on 16 vCPUs (AMD EPYC).", "Together these used 23 vCPU-hours."]}}